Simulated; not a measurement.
{"formula": "Sr2Zn4GaSi3", "space_group": "P-4m2", "property": "orbital make-up of the electronic states", "method": {"name": "r²SCAN, with Löwdin's projections of the states", "program": "our DFT code", "known_error": "In our tests on 61 crystals, our DFT code and VASP agreed within 0.05 eV on a centre and 1 point on a share nine times in ten, but another choice of orbitals often changes a share by 10 to 60% of itself, and typically moves a centre by 0.1 eV, or by 0.3 for an early metal's d and 0.7 for a metal's p."}, "notes": ["Our DFT code projects the states on free atoms' orbitals, made orthogonal by Löwdin's method, and our own script averages over energy, so counts and shares are approximate.", "A shell's centre is the mean energy of the middle 80% of its filled states, over all its element's atoms, and its marks are the means around their 10% and 90% points. Its count includes its share of the bonds, so a formally empty shell has one too.", "In our tests against measurement (in arXiv:1505.05245 and arXiv:2007.11150), r²SCAN put the d states of Zn and Cd 1.6 to 3.2 eV too high.", "Energies are from the Fermi level, and states are counted down to −17 eV. A shell may have gaps between its marks, so its centre is a mean and needn't be a level. Weight in a distant band can pull a mark far out, and the centre too.", "Densities of states are of both spins, and are converged to about 5%, except beside narrow peaks and in dips. Those at the Fermi level are averaged over about 0.1 eV, so beside a steep edge they take in its tail.", "The rest of the states lies in shells that aren't named, such as most elements' outer s, or in no orbital, as between the atoms. Most metals' empty p shells aren't projected on, so their neighbours' counts and shares take in part of that weight.", "The empty d shell of Sr is projected on for the shares, and not for the counts.", "The d shell of Sr is wide enough to take in part of the neighbours' states, so its weight at the Fermi level can be too high."], "structure": {"cell": {"a": 4.251, "c": 10.634}, "sites": [["Sr", "2g", 0, 0.5, 0.246], ["Zn", "1a", 0, 0, 0], ["Zn", "1b", 0.5, 0.5, 0], ["Zn", "2g", 0, 0.5, 0.6366], ["Ga", "1c", 0.5, 0.5, 0.5], ["Si", "1d", 0, 0, 0.5], ["Si", "2g", 0, 0.5, 0.8677]], "relaxed_in": "r²SCAN", "starting_structure": "a calculated one from the Alexandria database"}, "values": {"filled_shells": {"Zn 3d": {"electrons_per_atom": 9.9, "centre_eV": -7.74, "lower_mark_eV": -8.1, "upper_mark_eV": -7.4}, "Ga 4s": {"electrons_per_atom": 1.5, "centre_eV": -6.15, "lower_mark_eV": -9.7, "upper_mark_eV": -1.7}, "Ga 4p": {"electrons_per_atom": 2.8, "centre_eV": -3.12, "lower_mark_eV": -8.4, "upper_mark_eV": -0.6}, "Si 3p": {"electrons_per_atom": 3.9, "centre_eV": -2.83, "lower_mark_eV": -6.4, "upper_mark_eV": -0.8}}, "states_at_the_fermi_level_per_eV_per_atom": 0.23, "mean_states_per_eV_per_atom_in_ranges_from_the_fermi_level": {"−1.5 to 0 eV": 0.33, "−0.3 to 0 eV": 0.19, "0 to 0.3 eV": 0.24, "0 to 1.5 eV": 0.19}, "shares_at_the_fermi_level_percent": {"Si 3p": 41, "Sr 4d": 20, "Ga 4p": 14, "Ga 4s": 4, "Zn 3d": 2, "the rest": 18}, "states_at_the_fermi_level_per_eV_per_atom_of_its_element": {"Sr 4d": 0.24, "Zn 3d": 0.014, "Ga 4s": 0.089, "Ga 4p": 0.34, "Si 3p": 0.32}}, "ground_state": {"method": "r²SCAN", "program": "our DFT code", "energy_above_hull_meV_per_atom": 19, "magnetic_order": "none"}, "notes_on_the_results": {"notes": ["Within 1.5 eV of the Fermi level the density of states, per eV and atom and averaged over about 0.1 eV, is highest (0.49) at the lower end of that range. Within 1.5 eV of the Fermi level it is lowest (0.039) at +0.60 eV."]}, "run_times": {"this_property": ["Our DFT code, r²SCAN single point with density of states, 2 runs (10 atoms, 256 k-points, 1,792-point k-mesh for the density of states): 23 to 26 s each on 16 vCPUs (AMD EPYC).", "Of these, the runs added for the analysis of the shells (methods run: r²SCAN) used 6.9 vCPU-minutes.", "Of these, the runs added for the analysis of the Fermi level (methods run: r²SCAN) used 6.1 vCPU-minutes.", "A calculation may also rest on runs that weren't added for it."]}}